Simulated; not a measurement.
{"formula": "CeEuF6", "space_group": "Fm-3m", "property": "band gap", "method": {"name": "HSE06, without phonons or spin–orbit coupling", "program": "dft", "known_error": "We have no test on trivalent europium, whose empty 4f level may set the gap, and in our tests on three chalcogenides of divalent europium, whose gaps start from 4f levels, HSE06 was 1 to 1.5 eV narrower than the measured gap."}, "notes": ["HSE06 with spin–orbit coupling isn't set up here for magnets.", "Spin–orbit coupling, which is left out, splits a partly filled f shell, and may change this gap markedly.", "The remaining notes are on the crystal's structure and ground state.", "r²SCAN leaves the 4f electron of trivalent Ce at the Fermi level, which can make an insulator a metal. A partly filled 4f shell has several states in r²SCAN, and a calculation can end in one that is up to 0.1 eV per atom above the lowest. r²SCAN can make the volume of a compound of divalent Eu 5% too small. It also binds trivalent Eu too weakly, by about 0.6 eV for each Eu atom beyond its usual error, in our test against measurement.", "r²SCAN can give a metal moments that are too large, or that the real one lacks, and can choose the wrong order."], "caution": "The crystal's structure or ground state is in some doubt; see the notes after the results.", "structure": {"cell": {"a": 9.093}, "sites": [["Ce", "4a", 0, 0, 0], ["Eu", "4b", 0.5, 0.5, 0.5], ["F", "24e", 0.247, 0, 0]], "relaxed_in": "r²SCAN", "starting_structure": "a calculated one from the Alexandria database"}, "values": {"band_gap_eV": 0.11, "gap_type": "direct", "valence_top_at": "L", "conduction_bottom_at": "L", "least_direct_gap_eV": 0.11, "band_gap_with_spin_orbit_eV": null}, "ground_state": {"method": "r²SCAN", "program": "dft", "energy_above_hull_meV_per_atom": 90, "band_gap_eV": 0.0, "magnetic_order": "ferromagnetic", "kind_of_order_is_decided_in_this_method": false}, "notes_on_the_results": {"notes": ["Both edges belong to the majority spin.", "The remaining notes are on the crystal's structure and ground state.", "Its Eu has a moment of about 6 μB, which marks it as trivalent, or nearly so. The real trivalent ion has no moment in its ground state, since its orbital moment, which is left out here, cancels its spin. r²SCAN also puts its one empty majority-spin 4f level at or just above the Fermi level, which closes any real gap or makes it far too narrow.", "The magnetic order is undecided, since the lowest states are too close to rank with confidence.", "A distortion to a lower symmetry strains the crystal by up to 1.0% and shifts atoms by up to 0.01 Å, which is averaged out in the structure that is given.", "r²SCAN puts europium's filled 4f states too high, which often closes a gap, and then makes its magnetic order unreliable. In that functional the crystal's electrons nearly fill whole bands, so the real one may well be a semiconductor."]}, "run_times": {"this_property": ["HSE06 single point with band energies, 3 runs (8 atoms, 108 k-points, spin-polarised): from 8.2 min (bands at 3 k-points) to 20 min (bands at 6 k-points) on 16 vCPUs (Intel Xeon), summing to 38 min.", "PBEsol+U single point, 6 runs (8 atoms, 16 k-points, spin-polarised): 21 s to 3.2 min each on 4 vCPUs (Intel Xeon), summing to 10 min.", "PBEsol+U search for the lowest filling of the orbitals (8 atoms, 16 k-points, spin-polarised, light settings): 4.5 min on 4 vCPUs (Intel Xeon).", "Together these used 11 vCPU-hours."]}}